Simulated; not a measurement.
{"formula": "Hf3Co6Si2", "space_group": "Im-3m", "property": "Bader charges", "method": {"name": "r²SCAN, with Bader's analysis of the density", "program": "our DFT code", "known_error": "In our tests on over 100 crystals, our DFT code's and VASP's mean charges of an element differed by 0.01 e in the median, and by about 0.3 e at most, in perchlorates, where our DFT code's match a calculation with all the electrons."}, "notes": ["A Bader charge is not an oxidation state: in a salt it's usually smaller, and in an alloy it also counts how the atoms share the space.", "Our own script averages the atoms' charges, and gives any maximum of the density on a bond between two like atoms of a non-metal or metalloid to those atoms.", "Electrons between the atoms, as in an electride, count as an atom's unless the density has a maximum there.", "The values leave out spin–orbit coupling.", "The remaining notes are on the crystal's structure and ground state.", "r²SCAN puts the magnetic metals Cr, Fe and Co too low in energy beside many of their compounds, so one that has been made can seem unstable, most of all where that element is among its competing phases.", "r²SCAN can give a metal moments that are too large, or that the real one lacks, and can choose the wrong order."], "values": {"mean_charges_e": {"Hf": 1.38, "Co": -0.56, "Si": -0.4}, "mean_basin_volumes_Å3": {"Hf": 14.7, "Co": 12.1, "Si": 14.7}}, "structure": {"cell": {"a": 8.364}, "sites": [["Hf", "12e", 0.2805, 0, 0], ["Co", "24h", 0, 0.3403, 0.3403], ["Si", "8c", 0.25, 0.25, 0.25]], "relaxed_in": "r²SCAN", "starting_structure": "a calculated one from the Alexandria database"}, "ground_state": {"method": "r²SCAN", "program": "our DFT code", "energy_above_hull_meV_per_atom": 52, "magnetic_order": "ferromagnetic"}, "run_times": {"this_property": ["Our DFT code, r²SCAN single point with Bader charges (22 atoms, 8×8×8 k-mesh, spin-polarised): 93 s on 16 vCPUs (Intel Xeon)."]}}